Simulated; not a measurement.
{"material": "Ir(001) on Hf-ended SrHfO₃(101) (orthorhombic perovskite structure)", "family": "metal films on oxides and halides", "design": {"metal": "Ir(001)", "substrate": "SrHfO3(101):Hf"}, "interface": "Ir(001) on Hf-ended SrHfO₃(101) (orthorhombic perovskite structure)", "metal_structure": "fcc", "model": "A clean film on a clean face, at 0 K. It is strained to a common cell with at least six of its atoms to a layer, and never to a smaller one or a multiple of that, even where the two lattices match, so it usually meets the face at many different sites. The work of adhesion is the work to part them, or twice the metal's surface energy if that is less. The contact angle follows from it by the Young–Dupré equation.", "method": "r²SCAN+rVV10 with PAW at 450 eV, in the DFT code. The learned potential PET-MAD searched for the face's reconstruction and the film's placing, and DFT relaxed the lowest that it found, with the ceramic's lower half held and the film's outer layers rigid. There is no dipole correction. Each material's crystal and surface energy, and an insulator's band edges, were calculated once beforehand, and aren't among this design's timed runs.", "check_against_measurements": {"summary": "The work of adhesion was compared with published wetting, mostly read at second hand (Harding 1970, Ogino 1973, Li 1992, Gladkikh 2015, and others). Nearly all is of liquid drops, whose works were divided by 0.78, the median ratio of the liquids' measured tensions to the calculated surface energies. On 46 pairs, changes were 0.73 J/m² off, against 0.84 for predicting none, but changes of substrate alone were no better than predicting none, and Fe, Co and Ni on silica came out about 1 J/m² too low. So the least change is supported only for a change of metal. A single contact angle, fitted to all pairs, does better, at 0.60. Pairs that reacted in the laboratory were left out, though some are allowed here, such as Ti on MgO. The angle was not scored, and the height and the barrier are unchecked. Three pairs that were found later, on Y₂O₃ and BaTiO₃, were missed by 0.4 to 0.6 J/m², and leave those figures nearly as they are. Only 16 of the listed crystals were compared, so the rest are unchecked, as are films of Sb, Bi and compounds.", "properties": {"work of adhesion": {"bar": "missed, with an error in a change of 0.73 J/m² where at most 0.45 was allowed, and 73% of signs right where 80% were needed", "least_change_taken_as_resolved": "0.8 J/m²"}}, "failed": {"a work of adhesion's change between two substrates": "an error in a change of 0.68 J/m², against a bar of 0.45 and 0.60 for predicting no change"}}, "warnings": ["This face's ending names its highest atoms, or an ionic crystal's highest cation, which needn't make up its whole outer plane."], "work_of_adhesion_J_per_m2": 1.97, "work_to_part_J_per_m2": 1.97, "work_to_part_before_sides_relax_J_per_m2": 2.79, "work_to_part_by_PET_MAD_J_per_m2": 1.09, "given_back_as_sides_relax_J_per_m2": {"film": 0.18, "ceramic": 0.64}, "contact_angle_degrees": 116, "metal_surface_energy_J_per_m2": 3.55, "ceramic_surface_energy_mean_of_both_faces_J_per_m2": 1.5, "first_layer_above_highest_ceramic_atom_angstrom": 2.09, "first_layer_to_nearest_ceramic_atom": {"Ir–O": {"least_angstrom": 2.08, "mean_angstrom": 2.68, "film_atoms": 9, "film_atoms_near_the_least": 4, "near_means_within_angstrom": 0.35}, "Ir–Hf": {"least_angstrom": 2.72, "mean_angstrom": 3.03, "film_atoms": 9, "film_atoms_near_the_least": 6, "near_means_within_angstrom": 0.35}, "Ir–Sr": {"least_angstrom": 4.36, "mean_angstrom": 4.76, "film_atoms": 9, "film_atoms_near_the_least": 4, "near_means_within_angstrom": 0.35}}, "in_the_top_angstrom_of_a_cell_of_the_bare_face": "8 O and 4 Hf", "area_angstrom2": 66.4, "film_principal_strains": [0.0028, 0.0007], "angle_as_laid_between_film_shortest_in_plane_bond_and_face_shortest_repeat_degrees": 0.0, "k_mesh": [3, 3, 1], "electron_barrier_with_HSE06_edges_eV": 3.13, "ceramic_HSE06_gap_on_its_mesh_eV": 5.88, "barrier_range_over_the_middle_atoms_eV": 0.2, "barrier_definition": "The bulk's HSE06 conduction edge, lined up on the electrostatic potential at the slab's middle atoms, less the slab's r²SCAN+rVV10 Fermi level. The range is the span of those atoms' line-ups. That span is between single sites of a thin, relaxed slab, and isn't the mean's error. In 173 test designs the innermost atoms alone moved the mean by at most about 0.25 eV.", "bulk_HSE06_and_r2SCAN_edges_seconds_on_16_CPUs": 79, "crystals": ["SrHfO₃ is indexed in Pnma, with a = 5.781 Å, b = 8.139 Å, c = 5.754 Å, as DFT relaxed it. It started from the Materials Project's entry mp-3378, which PET-MAD relaxed first."], "structure_relaxed_by_PET_MAD": {"cell_angstrom": [[0.0, -8.139, 0.0], [8.156, 0.0, 0.0], [0.0, 0.0, 29.408]], "elements": ["O", "O", "O", "O", "Hf", "Hf", "Hf", "Hf", "O", "O", "O", "O", "Sr", "Sr", "O", "O", "O", "O", "Sr", "Sr", "O", "O", "O", "O", "Hf", "Hf", "Hf", "Hf", "O", "O", "O", "O", "Sr", "Sr", "O", "O", "O", "O", "Sr", "Sr", "O", "O", "O", "O", "Hf", "Hf", "Hf", "Hf", "O", "O", "O", "O", "Sr", "Sr", "O", "O", "O", "O", "Sr", "Sr", "Ir", "Ir", "Ir", "Ir", "Ir", "Ir", "Ir", "Ir", "Ir", "Ir", "Ir", "Ir", "Ir", "Ir", "Ir", "Ir", "Ir", "Ir", "Ir", "Ir", "Ir", "Ir", "Ir", "Ir", "Ir", "Ir", "Ir", "Ir", "Ir", "Ir", "Ir", "Ir", "Ir", "Ir", "Ir", "Ir"], "positions_angstrom": [[1.962, -2.11, 16.091], [4.097, -4.484, 16.047], [4.096, -7.98, 15.982], [6.534, -6.04, 16.061], [1.968, 0.01, 15.673], [6.2, -8.206, 15.682], [6.179, -3.988, 15.681], [1.961, -4.165, 15.68], [5.992, -2.015, 15.191], [0.011, -0.125, 15.153], [0.008, -3.979, 15.144], [1.917, -6.161, 15.168], [4.012, -6.1, 13.818], [-0.139, -6.109, 13.75], [2.417, -3.781, 13.705], [2.374, -0.386, 13.688], [5.861, -7.742, 13.695], [5.813, -4.385, 13.69], [0.144, -2.052, 13.598], [4.208, -2.04, 13.491], [6.355, -2.028, 11.99], [0.044, -4.336, 11.888], [0.046, -7.872, 11.874], [2.414, -6.114, 11.862], [6.164, 0.004, 11.625], [2.081, -0.008, 11.632], [2.085, -4.079, 11.633], [6.16, -4.068, 11.624], [1.776, -2.045, 11.394], [4.126, -0.283, 11.376], [4.124, -3.791, 11.357], [5.976, -6.1, 11.267], [8.139, -6.105, 9.743], [4.013, -6.105, 9.701], [6.409, -3.755, 9.592], [6.409, -0.316, 9.592], [1.866, -7.838, 9.585], [1.866, -4.372, 9.586], [4.247, -2.035, 9.549], [0.141, -2.035, 9.475], [2.399, -2.035, 7.832], [4.136, -4.447, 7.738], [4.136, -7.763, 7.739], [6.572, -6.105, 7.79], [2.1, -8.119, 7.498], [2.1, -4.092, 7.498], [6.171, -0.013, 7.513], [6.171, -4.058, 7.513], [5.749, -2.035, 7.35], [0.062, -0.373, 7.348], [0.062, -3.698, 7.348], [1.788, -6.105, 7.154], [4.154, -6.105, 5.717], [7.92, -6.105, 5.688], [2.281, -3.724, 5.5], [2.281, -0.348, 5.5], [6.045, -7.808, 5.519], [6.045, -4.402, 5.519], [0.37, -2.035, 5.574], [4.061, -2.036, 5.59], [4.229, -10.646, 18.251], [1.446, -10.613, 18.089], [6.856, -10.684, 18.215], [4.144, -7.963, 18.058], [1.399, -7.92, 18.348], [6.911, -8.034, 18.334], [4.093, -13.291, 18.066], [1.413, -13.401, 18.246], [6.923, -13.519, 18.033], [5.526, -12.057, 20.061], [2.781, -12.002, 20.05], [0.061, -12.037, 19.993], [5.491, -9.299, 20.098], [2.822, -9.294, 20.07], [0.111, -9.362, 20.113], [5.478, -6.575, 20.003], [2.858, -6.563, 20.032], [0.048, -6.576, 20.136], [4.156, -10.668, 21.99], [1.437, -10.668, 21.99], [6.874, -10.668, 21.99], [4.156, -7.955, 21.99], [1.437, -7.955, 21.99], [6.874, -7.955, 21.99], [4.156, -13.381, 21.99], [1.437, -13.381, 21.99], [6.874, -13.381, 21.99], [5.515, -12.025, 23.908], [2.796, -12.025, 23.908], [0.077, -12.025, 23.908], [5.515, -9.312, 23.908], [2.796, -9.312, 23.908], [0.077, -9.312, 23.908], [5.515, -6.598, 23.908], [2.796, -6.598, 23.908], [0.077, -6.598, 23.908]]}, "structure_relaxed_by_DFT": {"cell_angstrom": [[0.0, -8.139, 0.0], [8.156, 0.0, 0.0], [0.0, 0.0, 29.408]], "elements": ["O", "O", "O", "O", "Hf", "Hf", "Hf", "Hf", "O", "O", "O", "O", "Sr", "Sr", "O", "O", "O", "O", "Sr", "Sr", "O", "O", "O", "O", "Hf", "Hf", "Hf", "Hf", "O", "O", "O", "O", "Sr", "Sr", "O", "O", "O", "O", "Sr", "Sr", "O", "O", "O", "O", "Hf", "Hf", "Hf", "Hf", "O", "O", "O", "O", "Sr", "Sr", "O", "O", "O", "O", "Sr", "Sr", "Ir", "Ir", "Ir", "Ir", "Ir", "Ir", "Ir", "Ir", "Ir", "Ir", "Ir", "Ir", "Ir", "Ir", "Ir", "Ir", "Ir", "Ir", "Ir", "Ir", "Ir", "Ir", "Ir", "Ir", "Ir", "Ir", "Ir", "Ir", "Ir", "Ir", "Ir", "Ir", "Ir", "Ir", "Ir", "Ir"], "positions_angstrom": [[1.999, -2.124, 16.055], [4.107, -4.45, 16.046], [4.111, -7.979, 15.955], [6.519, -6.029, 16.025], [1.978, 0.003, 15.643], [6.222, -8.186, 15.654], [6.194, -3.978, 15.636], [1.965, -4.184, 15.637], [6.02, -2.006, 15.177], [0.026, -0.12, 15.12], [0.018, -3.985, 15.107], [1.936, -6.166, 15.128], [4.024, -6.107, 13.782], [-0.139, -6.113, 13.722], [2.438, -3.768, 13.688], [2.391, -0.404, 13.675], [5.861, -7.737, 13.682], [5.8, -4.384, 13.676], [0.171, -2.049, 13.574], [4.224, -2.037, 13.484], [6.364, -2.029, 11.986], [0.049, -4.329, 11.885], [0.052, -7.881, 11.869], [2.402, -6.115, 11.86], [6.17, 0.001, 11.614], [2.087, -0.009, 11.619], [2.091, -4.078, 11.619], [6.166, -4.064, 11.61], [1.787, -2.046, 11.385], [4.133, -0.276, 11.376], [4.129, -3.798, 11.352], [5.98, -6.1, 11.281], [8.139, -6.105, 9.743], [4.013, -6.105, 9.701], [6.409, -3.755, 9.592], [6.409, -0.316, 9.592], [1.866, -7.838, 9.585], [1.866, -4.372, 9.586], [4.247, -2.035, 9.549], [0.141, -2.035, 9.475], [2.399, -2.035, 7.832], [4.136, -4.447, 7.738], [4.136, -7.763, 7.739], [6.572, -6.105, 7.79], [2.1, -8.119, 7.498], [2.1, -4.092, 7.498], [6.171, -0.013, 7.513], [6.171, -4.058, 7.513], [5.749, -2.035, 7.35], [0.062, -0.373, 7.348], [0.062, -3.698, 7.348], [1.788, -6.105, 7.154], [4.154, -6.105, 5.717], [7.92, -6.105, 5.688], [2.281, -3.724, 5.5], [2.281, -0.348, 5.5], [6.045, -7.808, 5.519], [6.045, -4.402, 5.519], [0.37, -2.035, 5.574], [4.061, -2.036, 5.59], [4.199, -10.632, 18.199], [1.424, -10.6, 18.056], [6.86, -10.664, 18.172], [4.134, -7.946, 18.035], [1.398, -7.913, 18.296], [6.897, -7.999, 18.291], [4.085, -13.302, 18.038], [1.412, -13.379, 18.203], [6.884, -13.452, 18.041], [5.517, -12.047, 19.982], [2.778, -11.995, 19.986], [0.056, -12.026, 19.944], [5.48, -9.295, 20.02], [2.811, -9.287, 20.002], [0.106, -9.35, 20.042], [5.474, -6.575, 19.959], [2.842, -6.56, 19.972], [0.043, -6.561, 20.059], [4.145, -10.659, 21.93], [1.426, -10.659, 21.93], [6.864, -10.659, 21.93], [4.145, -7.946, 21.93], [1.426, -7.946, 21.93], [6.864, -7.946, 21.93], [4.145, -13.372, 21.93], [1.426, -13.372, 21.93], [6.864, -13.372, 21.93], [5.504, -12.015, 23.847], [2.786, -12.015, 23.847], [0.067, -12.015, 23.847], [5.504, -9.302, 23.847], [2.786, -9.302, 23.847], [0.067, -9.302, 23.847], [5.504, -6.589, 23.847], [2.786, -6.589, 23.847], [0.067, -6.589, 23.847]]}, "run_times": ["search of a film's placings with PET-MAD (96 atoms): 81 s on 16 vCPUs (AMD EPYC).", "r²SCAN+rVV10 relaxation of a slab, 5 runs (36 to 96 atoms): 66 to 357 s each on 16 vCPUs (AMD EPYC, Intel Xeon).", "r²SCAN+rVV10 levels of a slab (96 atoms): 85 s on 16 vCPUs (AMD EPYC)."]}